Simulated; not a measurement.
{"material": "amorphous SiO₂/largely crystalline HfO₂ with an oxide layer of 75% Be and 25% Mg", "family": "dipole layers between amorphous silica and largely crystalline hafnia", "design": {"dopant": "Be", "codopant": "Mg", "share": 25}, "added_cations_1e14_per_cm2": {"Be": 5.44, "Mg": 1.81}, "method": "Learned potentials made this structure. NEP89 quenched the two films, and PET-MAD relaxed them, and then, with every mass set to 25 u, melted the middle of the stack at 5000 K, held it at 3200 K for 4.5 ps, cooled it to 1400 K in 9 ps and then to 100 K, and relaxed it. r²SCAN at 500 eV (PAW, Γ point, dipole correction) then relaxed it for up to 12 steps, towards 0.12 eV/Å. Atoms tagged 0 stayed where the potentials put them, and those tagged 2 moved as one body. The undoped stacks' and crystalline oxides' values were calculated beforehand in the DFT code, with the same PAW files. A threshold shift is the vacuum step of a blank, which is the same stack with a layer of HfO₂, less this stack's.", "check_against_measurements": "This method missed its check: for six elements, differences between mean shifts were 0.32 V off, where 0.25 was allowed and predicting no change gives 0.44. That supports a large change's direction, and not its size. The other quantities are unchecked. No measured shift was compared for Be.", "limits": "There is no silicon channel, gate metal or fixed charge, and the layer was put at the interface by hand. The potentials have no explicit long-range electrostatics. PET-MAD's energies favour large dipoles more than r²SCAN's do, so it probably exaggerates differences between layers. The slab's free faces can set its gap. The melt's height is fixed by an assumed volume for each oxide, which the added thickness mostly repeats.", "note": "This is one small glass. Its step scatters from glass to glass by 0.6 to 1.2 V, depending on the layer, so only the mean of many is a prediction. A state's shares are as the DFT code divides it among the atoms, and another division would give other shares.", "zero_of_the_shifts": "The blank only adds HfO₂ to HfO₂, which should shift nothing, yet its vacuum step lies 0.26 ± 0.05 V from that of the stack with no layer, for an unknown cause. So the zero of these shifts is unsure by about that much, and those from the blank were mostly more negative than the measured ones.", "threshold_shift_of_all_cells_V": {"mean": 0.016, "standard_error": 0.08, "cells": 127, "mean_from_the_stack_with_no_layer": 0.277}, "r2SCAN": {"vacuum_step_hafnia_less_silica_eV": -0.147, "slab_gap_eV": 3.636, "highest_filled_state_shares": {"Si": 0.0, "O": 0.94, "Hf": 0.06, "Be": 0.0, "Mg": 0.0}, "lowest_empty_state_shares": {"Si": 0.11, "O": 0.63, "Hf": 0.18, "Be": 0.04, "Mg": 0.04}, "threshold_shift_V": -1.326, "largest_force_left_eV_per_angstrom": 0.113, "dopants": {"Be": {"effective_coordination_number": 3.01, "oxygen_bond_angstrom": 1.56, "share_of_its_oxygens_on_Si": 0.5, "share_of_its_oxygens_on_Hf": 0.62}, "Mg": {"effective_coordination_number": 4.14, "oxygen_bond_angstrom": 2.003, "share_of_its_oxygens_on_Si": 1.0, "share_of_its_oxygens_on_Hf": 0.0}}, "Si_O_Si_bridges": 38, "oxygens_on_one_Si": 20, "O_O_bonds": 0}, "structure_from_the_learned_potentials": {"cell_angstrom": [10.5, 10.5, 28.0], "elements": "Si Si O O O O O Si O O Si O O O Si O O O Si O O Si Si O O O O Si O O O O Si O Si O Si O Si O O O O O Si O Si Si Si O O Si Si O O O O O O Si O O O O O Si O Si Si O Si O O O O Hf O Hf Hf Hf O O O O O O Hf Hf Hf O O O Hf Hf Hf O O O O O Hf O O O O Hf Hf O O Hf O Hf O O O Hf Hf O O O Hf Hf O O Hf O Hf Hf O Hf O Hf O O O O O O O O O O O O O O O Be O Be O Be Be O Be Be O Mg O Mg", "tags": "0001110101000000110010010001101100011110110111111000000001011011000101102221221221121121121221121121222211112222121212121211112221221111111122221111111111111111", "positions_angstrom": [[7.484, 8.54, 6.332], [7.099, 0.85, 6.321], [1.597, 6.34, 5.99], [1.071, 1.152, 14.186], [4.889, 2.416, 14.296], [5.963, 8.97, 11.676], [4.735, 9.194, 8.999], [0.497, 1.913, 15.542], [6.748, 2.186, 5.454], [9.689, 3.019, 11.468], [2.865, 2.581, 6.457], [6.34, 3.605, 7.565], [8.898, 7.745, 6.379], [1.711, 3.65, 6.02], [1.023, 4.974, 6.632], [5.766, 0.5, 7.22], [3.939, 3.496, 17.204], [7.468, 6.896, 12.832], [5.43, 6.338, 6.096], [4.28, 2.982, 5.817], [5.673, 0.85, 12.572], [6.027, 9.98, 8.471], [9.657, 0.68, 8.151], [1.664, 2.858, 18.756], [5.428, 6.012, 7.711], [2.886, 7.628, 7.947], [1.308, 4.886, 8.234], [2.665, 2.535, 17.537], [1.256, 6.374, 10.624], [9.919, 5.189, 6.44], [6.413, 0.306, 9.821], [9.136, 6.27, 10.923], [6.574, 5.019, 8.348], [10.076, 2.051, 8.945], [5.82, 3.424, 6.024], [1.585, 3.209, 10.185], [6.491, 10.488, 11.43], [0.119, 0.367, 11.72], [8.969, 7.293, 12.2], [6.456, 7.503, 5.666], [1.038, 8.962, 14.29], [9.843, 4.54, 9.555], [7.07, 8.876, 7.88], [9.978, 7.033, 13.371], [4.953, 4.571, 10.738], [6.478, 4.638, 9.923], [7.297, 5.446, 13.721], [1.933, 10.239, 14.097], [9.379, 10.199, 11.027], [3.097, 2.569, 8.057], [2.08, 8.963, 5.861], [1.762, 10.338, 6.691], [2.645, 7.499, 6.342], [8.332, 1.097, 7.341], [2.472, 10.2, 8.135], [7.482, 9.965, 5.52], [10.321, 6.966, 8.39], [2.558, 8.75, 10.371], [4.007, 6.961, 5.653], [10.418, 6.089, 9.812], [9.061, 8.681, 11.464], [2.395, 1.121, 5.936], [9.386, 10.15, 9.377], [3.777, 4.584, 9.589], [0.201, 0.15, 7.02], [9.241, 6.435, 7.269], [7.943, 5.784, 7.96], [10.47, 3.102, 10.077], [3.154, 8.936, 8.869], [8.043, 0.426, 11.704], [2.484, 3.828, 8.99], [5.884, 4.93, 5.368], [5.521, 4.205, 20.615], [5.524, 7.706, 20.609], [8.049, 0.712, 20.81], [5.29, 7.674, 18.459], [8.046, 7.71, 20.806], [4.265, 0.705, 22.193], [5.449, 0.522, 18.451], [9.514, 4.208, 22.205], [2.795, 7.702, 20.8], [1.704, 2.933, 16.137], [6.724, 5.927, 18.925], [0.274, 0.718, 20.611], [9.264, 4.319, 16.934], [1.208, 5.89, 18.945], [4.266, 4.203, 22.198], [4.886, 0.256, 14.626], [2.737, 9.458, 17.344], [5.555, 2.457, 22.572], [6.135, 2.411, 18.88], [0.27, 4.206, 20.622], [9.515, 7.709, 22.194], [7.935, 5.948, 17.134], [10.354, 4.281, 18.618], [3.115, 2.451, 22.627], [9.313, 9.321, 18.592], [9.521, 2.398, 18.845], [0.306, 9.46, 22.556], [3.145, 4.964, 14.994], [1.683, 9.456, 21.088], [0.273, 7.704, 20.611], [2.799, 0.708, 20.802], [3.116, 9.453, 22.614], [9.218, 6.05, 18.755], [10.183, 0.541, 18.628], [5.336, 4.398, 18.544], [7.418, 4.217, 12.746], [8.365, 5.964, 22.626], [9.518, 0.709, 22.196], [5.526, 0.716, 20.613], [1.679, 2.456, 21.101], [4.204, 6.012, 18.601], [5.554, 9.456, 22.56], [4.166, 8.159, 16.698], [6.931, 5.958, 21.098], [0.314, 7.263, 15.193], [8.046, 4.209, 20.818], [3.006, 10.389, 15.363], [3.116, 5.958, 22.624], [4.835, 4.181, 15.31], [6.933, 9.46, 21.097], [3.269, 1.053, 17.705], [9.403, 7.332, 16.55], [5.228, 7.465, 12.734], [5.649, 0.392, 16.369], [4.264, 7.703, 22.188], [1.678, 5.953, 21.1], [8.368, 9.459, 22.624], [0.01, 7.664, 18.455], [0.305, 5.96, 22.572], [6.931, 2.459, 21.103], [6.518, 7.442, 16.746], [4.094, 9.411, 18.809], [1.366, 9.576, 18.908], [0.304, 0.823, 16.692], [3.233, 7.725, 12.367], [1.366, 7.979, 16.859], [6.6, 9.5, 18.95], [9.879, 2.81, 14.795], [8.367, 2.458, 22.632], [5.554, 5.957, 22.565], [0.307, 2.455, 22.575], [2.795, 4.204, 20.816], [5.722, 5.733, 14.167], [5.37, 8.747, 14.406], [4.873, 3.28, 11.631], [5.436, 8.07, 15.847], [2.983, 10.324, 12.862], [1.814, 4.498, 15.421], [8.286, 5.35, 14.975], [2.972, 9.184, 11.862], [9.576, 4.362, 15.401], [4.968, 5.99, 11.448], [2.339, 7.297, 11.106], [5.227, 2.35, 12.733], [6.241, 4.6, 16.718], [8.279, 4.395, 11.074], [0.52, 5.238, 15.273], [10.068, 1.809, 12.902]]}, "structure_after_r2SCAN": {"cell_angstrom": [10.5, 10.5, 28.0], "elements": "Si Si O O O O O Si O O Si O O O Si O O O Si O O Si Si O O O O Si O O O O Si O Si O Si O Si O O O O O Si O Si Si Si O O Si Si O O O O O O Si O O O O O Si O Si Si O Si O O O O Hf O Hf Hf Hf O O O O O O Hf Hf Hf O O O Hf Hf Hf O O O O O Hf O O O O Hf Hf O O Hf O Hf O O O Hf Hf O O O Hf Hf O O Hf O Hf Hf O Hf O Hf O O O O O O O O O O O O O O O Be O Be O Be Be O Be Be O Mg O Mg", "tags": "0001110101000000110010010001101100011110110111111000000001011011000101102221221221121121121221121121222211112222121212121211112221221111111122221111111111111111", "positions_angstrom": [[7.484, 8.54, 6.332], [7.099, 0.85, 6.321], [1.597, 6.34, 5.99], [0.981, 1.247, 14.096], [4.832, 2.509, 14.219], [5.965, 9.023, 11.632], [4.735, 9.194, 8.999], [0.427, 2.017, 15.455], [6.748, 2.186, 5.454], [9.652, 3.052, 11.442], [2.865, 2.581, 6.457], [6.34, 3.605, 7.565], [8.898, 7.745, 6.379], [1.711, 3.65, 6.02], [1.023, 4.974, 6.632], [5.766, 0.5, 7.22], [3.82, 3.657, 17.089], [7.442, 6.949, 12.738], [5.43, 6.338, 6.096], [4.28, 2.982, 5.817], [5.666, 0.93, 12.507], [6.027, 9.98, 8.471], [9.657, 0.68, 8.151], [1.541, 3.062, 18.631], [5.428, 6.012, 7.711], [2.886, 7.628, 7.947], [1.308, 4.886, 8.234], [2.548, 2.703, 17.434], [1.261, 6.374, 10.621], [9.919, 5.189, 6.44], [6.421, 0.344, 9.79], [9.125, 6.299, 10.874], [6.574, 5.019, 8.348], [10.076, 2.051, 8.945], [5.82, 3.424, 6.024], [1.582, 3.212, 10.186], [6.489, 10.537, 11.405], [0.115, 0.44, 11.662], [8.961, 7.321, 12.153], [6.456, 7.503, 5.666], [0.98, 9.064, 14.208], [9.851, 4.547, 9.538], [7.07, 8.876, 7.88], [9.974, 7.056, 13.311], [4.922, 4.643, 10.709], [6.46, 4.663, 9.917], [7.233, 5.511, 13.628], [1.866, 10.347, 14.011], [9.384, 10.227, 11.003], [3.097, 2.569, 8.057], [2.08, 8.963, 5.861], [1.762, 10.338, 6.691], [2.645, 7.499, 6.342], [8.332, 1.097, 7.341], [2.472, 10.2, 8.135], [7.482, 9.965, 5.52], [10.321, 6.966, 8.39], [2.535, 8.754, 10.354], [4.007, 6.961, 5.653], [10.425, 6.093, 9.809], [9.091, 8.713, 11.436], [2.395, 1.121, 5.936], [9.378, 10.143, 9.356], [3.763, 4.616, 9.542], [0.201, 0.15, 7.02], [9.241, 6.435, 7.269], [7.943, 5.784, 7.96], [10.467, 3.108, 10.072], [3.154, 8.936, 8.869], [8.048, 0.45, 11.689], [2.477, 3.829, 8.989], [5.884, 4.93, 5.368], [5.312, 4.386, 20.53], [5.315, 7.886, 20.523], [7.84, 0.892, 20.724], [5.129, 7.834, 18.367], [7.837, 7.89, 20.721], [4.056, 0.886, 22.107], [5.282, 0.695, 18.384], [9.306, 4.388, 22.119], [2.586, 7.883, 20.714], [1.635, 3.047, 16.006], [6.563, 6.092, 18.83], [0.065, 0.899, 20.526], [9.119, 4.452, 16.85], [1.039, 6.073, 18.864], [4.057, 4.384, 22.113], [4.812, 0.371, 14.569], [2.583, 9.63, 17.266], [5.346, 2.638, 22.487], [5.964, 2.587, 18.805], [0.062, 4.386, 20.536], [9.306, 7.889, 22.108], [7.793, 6.095, 17.029], [10.212, 4.449, 18.524], [2.906, 2.632, 22.542], [9.144, 9.49, 18.461], [9.405, 2.555, 18.724], [0.098, 9.641, 22.47], [3.065, 5.048, 14.816], [1.474, 9.637, 21.003], [0.064, 7.885, 20.525], [2.59, 0.889, 20.717], [2.907, 9.634, 22.528], [9.051, 6.214, 18.649], [10.04, 0.69, 18.532], [5.197, 4.574, 18.455], [7.331, 4.267, 12.668], [8.156, 6.144, 22.541], [9.309, 0.89, 22.111], [5.317, 0.896, 20.528], [1.47, 2.636, 21.016], [4.048, 6.174, 18.467], [5.346, 9.637, 22.475], [4.028, 8.347, 16.592], [6.722, 6.138, 21.012], [0.262, 7.365, 15.156], [7.838, 4.389, 20.733], [2.921, 10.543, 15.28], [2.908, 6.139, 22.539], [4.745, 4.276, 15.217], [6.725, 9.641, 21.011], [3.148, 1.226, 17.624], [9.288, 7.459, 16.42], [5.2, 7.538, 12.705], [5.544, 0.536, 16.299], [4.055, 7.883, 22.102], [1.47, 6.133, 21.015], [8.159, 9.64, 22.539], [-0.159, 7.826, 18.375], [0.096, 6.141, 22.487], [6.722, 2.64, 21.018], [6.381, 7.583, 16.646], [3.917, 9.567, 18.728], [1.199, 9.76, 18.825], [0.268, 0.926, 16.605], [3.198, 7.782, 12.373], [1.245, 8.12, 16.808], [6.418, 9.672, 18.865], [9.791, 2.906, 14.732], [8.158, 2.639, 22.546], [5.346, 6.138, 22.479], [0.098, 2.636, 22.49], [2.586, 4.385, 20.73], [5.665, 5.829, 14.068], [5.302, 8.861, 14.327], [4.808, 3.353, 11.593], [5.308, 8.233, 15.773], [2.926, 10.41, 12.78], [1.743, 4.601, 15.298], [8.215, 5.443, 14.874], [2.917, 9.224, 11.842], [9.487, 4.476, 15.341], [4.922, 6.088, 11.36], [2.326, 7.311, 11.119], [5.186, 2.416, 12.679], [6.128, 4.739, 16.618], [8.261, 4.422, 11.035], [0.447, 5.34, 15.246], [9.958, 1.84, 12.87]]}, "run_times": ["melt and quench of 2 cells with the learned potential PET-MAD, 64 runs (160 atoms): 1,995 to 9,053 s each on 4 vCPUs (AMD EPYC, Intel Xeon).", "r²SCAN relaxation, 128 runs (160 atoms): 138 to 1,126 s each on 16 vCPUs (AMD EPYC, Intel Xeon).", "HSE06 single point, 4 runs (160 atoms): 583 to 738 s each on 16 vCPUs (Intel Xeon)."]}